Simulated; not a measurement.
{"formula": "Nb4Mo3Mn", "space_group": "P4/mmm", "property": "magnetic moments under pressure", "method": {"name": "r²SCAN, from cells of slightly less and more volume with the shape and atoms relaxed, at 0 K", "program": "dft", "known_error": "In our tests of r²SCAN on three strongly magnetic metals, the net moment's fall with pressure was within 12% of the measured one in two of them, but three times too small in YFe₂, and in 29 crystals whose d ln m/d ln V was 1 or more, another meta-GGA found no magnetic order in half, and typically differed by a factor of two in the rest."}, "notes": ["The remaining notes are on the crystal's structure and ground state.", "r²SCAN can give a metal moments that are too large, or that the real one lacks, and can choose the wrong order."], "structure": {"cell": {"a": 3.21, "c": 12.733}, "sites": [["Nb", "2g", 0, 0, 0.1265], ["Nb", "2g", 0, 0, 0.3767], ["Mo", "1c", 0.5, 0.5, 0], ["Mo", "2h", 0.5, 0.5, 0.254], ["Mn", "1d", 0.5, 0.5, 0.5]], "relaxed_in": "r²SCAN", "starting_structure": "a calculated one from the Alexandria database"}, "values": {"log_moment_slope_with_log_volume": 3.15, "hydrostatic_bulk_modulus_GPa": 185}, "ground_state": {"method": "r²SCAN", "program": "dft", "energy_above_hull_meV_per_atom": 37, "magnetic_order": "antiferromagnetic"}, "notes_on_the_results": {"notes": ["With 2% less and more volume (steps of 0.02 in ln V), and the shape and atoms relaxed, in the same magnetic order, the pressure changes by +3.88 and −3.52 GPa, which is a bulk modulus of 185 GPa. Each 1% of volume changes a by 0.34% and c by 0.32%.", "The integral of the spin density's size, which is 0.58 μB per atom, changes by −6.51% when squeezed and by +6.10% when stretched, so d ln m/d ln V is 3.15."]}, "run_times": {"this_property": ["r²SCAN relaxation in a fixed cell, 5 runs (16 atoms, 324 k-points, spin-polarised): from 23 s (2 steps) to 89 s (4 steps) on 16 vCPUs, summing to 4.2 min."]}}